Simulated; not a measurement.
{"formula": "Nb9Ni4Ge", "space_group": "I4/mcm", "property": "orbital make-up of the electronic states", "method": {"name": "r²SCAN, with Löwdin's projections of the states", "program": "our DFT code", "known_error": "In our tests on 61 crystals, our DFT code and VASP agreed within 0.05 eV on a centre and 1 point on a share nine times in ten, but another choice of orbitals often changes a share by 10 to 60% of itself, and typically moves a centre by 0.1 eV, or by 0.3 for an early metal's d and 0.7 for a metal's p."}, "notes": ["Our DFT code projects the states on free atoms' orbitals, made orthogonal by Löwdin's method, and our own script averages over energy, so counts and shares are approximate.", "A shell's centre is the mean energy of the middle 80% of its filled states, over all its element's atoms, and its marks are the means around their 10% and 90% points. Its count includes its share of the bonds, so a formally empty shell has one too.", "Energies are from the Fermi level, and states are counted down to −12 eV, or −17 for Nb 4d, Ge 4s and Ge 4p. A shell may have gaps between its marks, so its centre is a mean and needn't be a level. Weight in a distant band can pull a mark far out, and the centre too.", "Densities of states are of both spins, and are converged to about 5%, except beside narrow peaks and in dips. Those at the Fermi level are averaged over about 0.1 eV, so beside a steep edge they take in its tail.", "The rest of the states lies in shells that aren't named, such as most elements' outer s, or in no orbital, as between the atoms. Most metals' empty p shells aren't projected on, so their neighbours' counts and shares take in part of that weight."], "values": {"filled_shells": {"Nb 4d": {"electrons_per_atom": 4.3, "centre_eV": -2.21, "lower_mark_eV": -4.3, "upper_mark_eV": -0.5}, "Ni 3d": {"electrons_per_atom": 8.7, "centre_eV": -2.32, "lower_mark_eV": -3.6, "upper_mark_eV": -0.9}, "Ge 4s": {"electrons_per_atom": 1.2, "centre_eV": -9.68, "lower_mark_eV": -11.8, "upper_mark_eV": -4.3}, "Ge 4p": {"electrons_per_atom": 2.9, "centre_eV": -3.91, "lower_mark_eV": -7.7, "upper_mark_eV": -1.6}}, "states_at_the_fermi_level_per_eV_per_atom": 0.93, "mean_states_per_eV_per_atom_in_ranges_from_the_fermi_level": {"−1.5 to 0 eV": 1.05, "−0.3 to 0 eV": 0.79, "0 to 0.3 eV": 0.85, "0 to 1.5 eV": 0.79}, "shares_at_the_fermi_level_percent": {"Nb 4d": 65, "Ni 3d": 24, "Ge 4p": 1, "the rest": 10}, "states_at_the_fermi_level_per_eV_per_atom_of_its_element": {"Nb 4d": 0.95, "Ni 3d": 0.79, "Ge 4s": 0.023, "Ge 4p": 0.077}}, "structure": {"cell": {"a": 13.134, "c": 5.042}, "sites": [["Nb", "4b", 0, 0.5, 0.25], ["Nb", "16k", 0.0698, 0.2934, 0], ["Nb", "16k", 0.085, 0.8353, 0], ["Ni", "8e", 0.25, 0.25, 0.25], ["Ni", "8h", 0.1306, 0.6306, 0], ["Ge", "4a", 0, 0, 0.25]], "relaxed_in": "r²SCAN", "starting_structure": "a calculated one from the Materials Project"}, "ground_state": {"method": "r²SCAN", "program": "our DFT code", "energy_above_hull_meV_per_atom": 20, "magnetic_order": "none"}, "notes_on_the_results": {"notes": ["Within 1.5 eV of the Fermi level the density of states, per eV and atom and averaged over about 0.1 eV, is highest (1.30) at −1.40 eV. Within 1.5 eV of the Fermi level it is lowest (0.56) at the upper end of that range."]}, "run_times": {"this_property": ["Our DFT code, r²SCAN single point with density of states (28 atoms, 8×8×8 k-mesh, 14×14×14 k-mesh for the density of states): 4.2 min on 16 vCPUs (AMD EPYC)."]}}